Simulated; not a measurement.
{"property": "binding of a point defect to a dislocation", "host": "SiC", "host_structure": "4H", "dislocation": "threading edge (a-type) dislocation", "burgers_vector": "1/3⟨11-20⟩, 3.08 Å long", "line": "[0001]", "glide_plane": "{1-100}", "form": "a bonding from a further search", "defect": "Ga in place of Si", "series": ["Substitutes for Si, and its vacancy, at the threading edge (a-type) dislocation in 4H-SiC, by defect", "Ga in place of Si at the dislocations of 4H-SiC, by dislocation"], "definition": "The defect's energy in the perfect crystal less that at its best place found at the core, each over the same cell without it, so that a positive value means attraction. The defect is defined by the atoms added and removed, and may take any shape. The main value has the Fermi level at the middle of each method's own gap, and on each side the charge that HSE06 makes stable there, among those found. The cores' own bands keep their filling.", "cell": "A periodic cell of 480 atoms, 10.1 Å long along the line, has two straight dislocations of opposite sign. Each lies 14 Å from the nearest other, and the cell was strained to cancel its mean stress, except along the line. One dislocation takes the defect.", "method": "Plane-wave PAW DFT in our DFT code, at 0 K, with no vibrations or spin–orbit coupling. Every run has a cutoff of 330 eV (the middle of its fade, and below the program's default for many elements) and Gaussian smearing of 0.01 eV. r²SCAN relaxed the structures, at its own lattice. The values in HSE06 and a dielectric-dependent r²SCAN hybrid (15.1% exact exchange, which is 1/ε∞ in r²SCAN) are single points on those. Each supercell's energy follows our DFT code's search for lower electronic states, magnetic ones included. The reference is a perfect supercell of 480 atoms with the same length along the line. Forces are under 0.02 eV/Å, at the k-point (¼, ¼, ¼). Charged cells have Kumagai and Oba's correction, with r²SCAN's static permittivity (a mean of 10.0), and the two cells are aligned by the potential at the atoms farthest from the cores. A charge counts only where our own test finds its carriers bound to the defect, and not spread through the cell or along a core. A carrier that only a hybrid's own relaxation would trap is missed.", "search": "At the core the learned potential PET-MAD made 74 relaxations, from unlike sites and from random leaps. At each charge of the main search another learned potential relaxed 54 starts. DFT relaxed 17 structures: the lowest of those and some sites picked for their strain or bonding, and at other charges its own lowest and some with a bond opened. The perfect crystal was searched likewise, with 11 in DFT.", "known_errors": "This kind of calculation missed its small check against measurements. In Si, r²SCAN binds neutral O 44% and neutral B 90% more strongly than measured, and neutral Au 53% more weakly, though measurements average over sites. A weaker check of sites, mostly against images of nitride alloys, passed with 9 of 10: in eight cases in GaN, AlN and diamond (four from one experiment) r²SCAN puts the solute on the observed side of the core, as its size alone would, and in GaN it picks the dislocation that gathers more Al, but not the one that gathers more Mg. Binding energies in other hosts, and the charge levels, are unchecked. In 15 repeats, a cell with 1.8 times the atoms changed r²SCAN's binding by 0.025 eV (3%) on average, and by up to 0.08 eV (20%) for a charged dopant in GaAs. In 5, a longer line changed it by 0.016 eV (1%) on average. In 29 random cases, two searches from different seeds, one twice as wide and neither with exchanges of atoms, gave main values within 0.05 eV in 25. For a vacancy and an interstitial in SiC they differed by 0.6 and 0.7 eV (19 and 66%). In 6 cases the energy at some charge differed by over 0.1 eV, so the other charges and the levels are less sure. On 67 bindings in 14 semiconductors, r²SCAN in VASP differed by 0.024 eV (2%) on average, and at most by 0.18 eV (43%), for Cu in InP. That leaves out five in which VASP ended in another spin state, and those in which it gave no value. In 58 tests of r²SCAN, PBEsol and RPBE on small cells, these settings gave forces within 0.5% of those at 600 eV with the default cores.", "doubts": ["Some of these results are doubtful; see the notes after them."], "charge": {"at_the_core": -1, "in_the_perfect_crystal": -1}, "binding_energy_eV": {"dielectric-dependent r²SCAN hybrid": 1.39}, "charge_levels": {"about": "Transitions between the charges that count, in eV above the perfect crystal's valence edge, so with no shallow, hydrogen-like ones. HSE06 has only the charges that r²SCAN makes stable in or near its gap, at the core or in the crystal. The core's are given only within the window in which the clean core stays neutral, as judged by the clean array's bands and by opening or forming a bond to trap two carriers, with like trials of one. Here it's narrowed by a deeper trap, which separate runs found by relaxing a guest's charged form without the guest.", "r²SCAN": {"crystal's_gap": 2.61, "in_the_perfect_crystal": {"0/−1": 0.11}, "window": [0.69, 1.22], "at_the_core": {"0/−1": 1.04}, "binding_eV_with_the_Fermi_level_at_the_window's_ends": [1.78]}, "HSE06": {"crystal's_gap": 3.14, "in_the_perfect_crystal": {"0/−1": 0.17}, "window": [0.97, 1.71], "at_the_core": {"0/−1": 1.37}, "binding_eV_with_the_Fermi_level_at_the_window's_ends": [1.92]}}, "structures_in_r²SCAN": {"about": "Of the main states. Atoms are given in Å from the guest, with z along the line, and at the core y normal to {1-100}. The crystal's nearest neighbours are 1.89 Å apart. A Löwdin charge depends on its basis, and suits only a comparison of the two places.", "clean_core": {"period_ang": 10.08, "in_10.08_ang_of_line": {"rings_of_3_4_5_or_7_atoms": {"4": 1, "5": 2, "7": 2}, "atoms_without_their_four_usual_neighbours": {"C bonded to 1 C and 3 Si": 2, "C bonded to 3 Si": 3, "Si bonded to 3 C": 3, "Si bonded to 3 C and 1 Si": 2}}, "shortest_and_longest_bonds_ang": {"Si–C": [1.74, 2.07], "Si–Si": [2.21, 2.21], "C–C": [1.63, 1.63]}, "least_and_greatest_bond_angle_deg": [81, 135]}, "at_the_core": {"ang_from_the_core's_middle": 0.9, "side": "away from the extra half-plane (stretched)", "clean_site's_Voronoi_volume_percent_over_the_crystal's": 36.3, "clean_site's_neighbours": {"C": 3}, "electron's_potential_energy_at_the_clean_site_over_the_far_atoms'_eV": -0.25, "nearest_atoms": "3 C at 2.00–2.33 Å", "ang_off_its_site": 0.6, "host_atoms_that_moved_over_0.3_bonds": 1, "Lowdin_charge_e": 0.44, "moment_added_to_the_cell_muB": 0.0, "charge_correction_eV": 0.07, "atoms": ["Ga 0.00 0.00 0.00", "C -0.02 -0.02 2.00", "C -0.04 -1.96 -0.71", "C 2.07 0.82 -0.69", "C -2.25 0.85 -0.69", "Si -0.15 2.94 0.02", "Si -0.04 -1.86 2.49", "Si -0.04 -1.89 -2.58", "Si 1.97 0.77 2.44", "Si 1.56 -2.84 -0.06", "Si -1.63 -2.85 -0.06", "Si 1.98 0.77 -2.54", "C -0.14 2.85 1.74", "Si -2.16 0.80 2.43"]}, "in_the_perfect_crystal": {"nearest_atoms": "4 C at 2.00 Å", "ang_off_its_site": 0.01, "host_atoms_that_moved_over_0.3_bonds": 0, "Lowdin_charge_e": 0.53, "moment_added_to_the_cell_muB": 0.0, "charge_correction_eV": 0.09, "atoms": ["Ga 0.00 0.00 0.00", "C -1.63 -0.94 -0.67", "C 1.63 -0.94 -0.67", "C 0.00 1.88 -0.67", "C 0.00 0.00 2.00", "Si 3.08 -0.01 -0.01", "Si 1.53 2.68 -0.01", "Si -1.53 2.68 -0.01", "Si 1.55 -2.66 -0.01", "Si -3.08 -0.01 -0.01", "Si -1.55 -2.66 -0.01", "Si 0.00 1.77 2.53", "Si 1.53 -0.88 2.53", "Si -1.53 -0.88 2.53", "Si 0.00 1.79 -2.51", "Si 1.55 -0.90 -2.51", "Si -1.55 -0.90 -2.51"]}}, "notes_on_the_results": {"doubts": ["In r²SCAN the clean cell would itself take up charge at that Fermi level, so the neutral line isn't the true reference there.", "The cell's two cores are bonded differently, and the defect's has more dangling bonds than the other, so a better rebuilt core would probably bind less."]}, "run_times": ["r²SCAN relaxation of the host alone in the dipole's cell, with a search for lower electronic states, in our DFT code (480 atoms): 604 s on 16 vCPUs (AMD EPYC).", "a search of a defect's sites and shapes, with the learned potential PET-MAD, 2 runs (480 atoms): 204 to 299 s each on 16 vCPUs (AMD EPYC).", "r²SCAN relaxation of the defect in the dipole's cell, with a search for lower electronic states, in our DFT code, 17 runs (480 atoms): 20 to 75 s each on one H100.", "relaxations with a learned potential, and not DFT, 9 runs (480 atoms): 5 to 18 s each on one shared H100.", "r²SCAN relaxation of the host after the guest has left, in the dipole's cell, with a search for lower electronic states, in our DFT code (480 atoms): 23 s on one H100.", "HSE06 single point of the defect in the dipole's cell, with a search for lower electronic states, in our DFT code, 3 runs (480 atoms): 24 to 31 s each on one H100.", "HSE06 single point of the host alone in the dipole's cell, with a search for lower electronic states, in our DFT code (480 atoms): 24 s on one H200.", "r²SCAN relaxation of carriers that the clean core traps, in the dipole's cell, with a search for lower electronic states, in our DFT code, 13 runs (480 atoms): 650 to 3,974 s each on 16 vCPUs (AMD EPYC, Intel Xeon).", "HSE06 single point of carriers that the clean core traps, in the dipole's cell, with a search for lower electronic states, in our DFT code, 2 runs (480 atoms): 26 to 27 s each on one H200.", "HSE06 single point of carriers that the clean core traps, in the dipole's cell, with a search for lower electronic states, in our DFT code, 4 runs (480 atoms): 965 to 1,802 s each on 16 vCPUs (AMD EPYC, AMD EPYC 9755, Intel Xeon).", "r²SCAN relaxation of the host after the guest has left, in the dipole's cell, with a search for lower electronic states, in our DFT code (480 atoms): 831 s on 16 vCPUs (Intel Xeon).", "dielectric-dependent r²SCAN hybrid single point of the defect in the dipole's cell, with a search for lower electronic states, in our DFT code (480 atoms): 32 s on one H100.", "dielectric-dependent r²SCAN hybrid single point of the host alone in the dipole's cell, with a search for lower electronic states, in our DFT code (480 atoms): 31 s on one H200.", "r²SCAN relaxation of the host alone in the perfect supercell, with a search for lower electronic states, in our DFT code (480 atoms): 204 s on 16 vCPUs (AMD EPYC).", "r²SCAN relaxation of the defect in the perfect supercell, with a search for lower electronic states, in our DFT code, 11 runs (480 atoms): 16 to 33 s each on one H100.", "HSE06 single point of the defect in the perfect supercell, with a search for lower electronic states, in our DFT code, 3 runs (480 atoms): 25 to 55 s each on one H100.", "HSE06 single point of the host alone in the perfect supercell, with a search for lower electronic states, in our DFT code (480 atoms): 27 s on one H100.", "dielectric-dependent r²SCAN hybrid single point of the defect in the perfect supercell, with a search for lower electronic states, in our DFT code (480 atoms): 34 s on one H100.", "dielectric-dependent r²SCAN hybrid single point of the host alone in the perfect supercell, with a search for lower electronic states, in our DFT code (480 atoms): 33 s on one H100."]}